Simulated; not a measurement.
{"title": "A matched pair for the selective deposition of Mo: MoO₂Cl₂, with BuPO₃H₂ as the inhibitor, on TiN(100) and on HfO₂", "precursor": "MoO₂Cl₂ [dichlorodioxomolybdenum]", "inhibitor": "BuPO₃H₂ [butylphosphonic acid]", "co-reactant": "H₂ [hydrogen]", "series": ["Selective deposition: MoO₂Cl₂ [dichlorodioxomolybdenum], after BuPO₃H₂ [butylphosphonic acid], on two surfaces. The first is each member in turn, and the second is amorphous HfO₂ with 6.7 OH per nm²", "Selective deposition: MoO₂Cl₂ [dichlorodioxomolybdenum], after each inhibitor, on two surfaces. The first is bare TiN(100), and the second is amorphous HfO₂ with 6.7 OH per nm²"], "method": "Plane-wave PAW DFT, on periodic slabs. Learned potentials quenched any glass and proposed the poses and paths, and r²SCAN+rVV10 refined the lowest, so it gives the structures, bond lengths and charges. The other functionals' energies are single points on those structures, with hybrids only where the slab has a gap. A lower pose or path may exist, and only a few sorts of first reaction were searched. On a layer those were up to three sorts at what is left of the surface, and one attack on the inhibitor.", "known_errors": "Such calculations failed our test of whether they predict a measured selectivity. A kinetic rule, which we fixed beforehand, turned their energies into a call of growth on one surface, on the other, or with no selectivity. It was right for 22 of 50 published cases (44%), where always saying “no selectivity” is right for 25. Of the 25 selective cases it got 6 and had 3 backwards, and it called 9 of the other 25 selective. Where all the functionals agreed it was right for 19 of 38. On 24 further cases it got 11, as does that same guess. This tests the slabs, the energies and that rule together, and says nothing of any one energy's accuracy. The simpler comparisons of rates that are given here weren't tested themselves, and neither they nor the methods' agreement should be read as a forecast of whether or where a film grows. Each surface is one small, ideal patch, which is taken to stay as it is. A rate is that of the most reactive site that was found, however scarce, so a face with few such sites can seem as reactive as one with many. Steps, grain boundaries, dirt, later reactions, the precursor's decomposition in the gas and the growth of nuclei are left out, so a ratio of first steps' rates isn't a film's selectivity. This method's transition states missed our check against measurements: r²SCAN+rVV10 put 18 of 19, mostly of small molecules on silicon and metals, lower against the gas than experiments do, and was off by 0.38 eV on average (76% of their mean size, or 3.7 decades in a rate at 250 °C), and rev-vdW-DF2 by 0.30 eV (59%). A second check judged r²SCAN+rVV10's mean errors by pass marks that we fixed beforehand. Its measurements are mostly of small molecules, and its desorptions mostly of weakly bound ones, near 200 K. The 55 free-energy barriers to desorption from metals were 22% off, mostly too high, which passes, but is no better than guessing one value for all (rev-vdW-DF2 was 30% off, mostly too low, and misses). Without Au and Ag r²SCAN+rVV10's error is 32%, which would miss. The 31 on bare oxides and graphite were 18% off, which passes (rev-vdW-DF2 was 29% off, and misses). The 20 prefactors of desorption were 1.5 decades off, mostly too high, which only just passes, but is no better than guessing one value for all. The 16 free-energy barriers to a first reaction on metals were 26% off, mostly too low, which misses (rev-vdW-DF2 was 26% off, mostly too low, and misses). The 14 free-energy barriers to a layer's decomposition on metals were 51% off, mostly too high, which misses, and is no better than guessing one value for all (rev-vdW-DF2 was 50% off, and misses). The worst was four times too high, in a perfect layer that left its fragments no free site, and 3 more layers gave no value. The 10 chances that a precursor reacts at a collision were 4.2 decades off, too high in 8, which misses, and is no better than guessing one value for all (rev-vdW-DF2 was 4.0 decades off, too high in 8, and misses). About half of those references are our estimates from the dose that saturates a face, whereas the calculation is for its best site. The 12 chances that H₂ or CH₄ reacts at a collision with a metal were 1.6 decades off, too high in 12, which passes (rev-vdW-DF2 was 1.0 decades off, too high in 10, and passes). The 43 full layers' densities were 27% off, which misses. On metals the outcome was right for 42 of 43 molecules that react on heating, and 18 of 27 that leave whole, which misses. Another 5 of its slowest cases hadn't ended. No rate was checked for a precursor of Mo, Ru or Hf, on a native oxide, or for any precursor on a layer. ", "definitions": "Energies are electronic ones, in eV, with no zero-point term. A binding energy, a top and a reaction energy count from the surface and the molecule apart, and are negative where they lie lower. A reaction's top is its highest saddle, or what stands in for one, and its products may lie higher still. Its barrier is that top above the whole molecule's bound state, as it's given. No barrier was searched between that state and the gas or a path's start, so the desorption barrier is taken as the binding's size. A reaction's values are those of the site where its path was followed, and its product may lie lower at another. A table of the fastest reaction's rates takes each method's own fastest at each temperature. But on a layer each reaction's way in from the gas was followed too, and gives the top where it's the harder step. A layer's loss counts from the intact layer, with any co-reactant apart. It's that of one of the better-held molecules, so a weaker one may go sooner, and the last ones later. A method that has no value for it is given r²SCAN+rVV10's in the fates. Those and the uptakes are a freshly dosed layer's, before any co-reactant. A star marks what is bound to the surface, and ·H a molecule or ligand that has taken up a hydrogen.", "rates": {"about": "Rates are by transition-state theory, from each named method's energies on r²SCAN+rVV10's structures, with a value for each temperature. The spread is the range of the methods' logarithms. rev-vdW-DF2 and optB88-vdW are close kin, so their agreement shows little. Gases are ideal, with their translation, rigid rotation, symmetry number and spin. Calculated vibrations are r²SCAN+rVV10's harmonic ones, of the whole molecule and of the surface's light atoms that it engages. A small imaginary one counts as real, and any under 50 cm⁻¹ is raised to that. Vibrations from the clean face are r²SCAN+rVV10's harmonic ones for the same sort of state without the inhibitor, so they leave out any entropy that crowding takes. Estimated vibrations come from a rule of ours, which turns a gas's rigid motions into soft vibrations and is fitted to calculated ones, so their prefactors are only typical ones. On 919 calculated states, most of them outside that fit, it misses the free energy's thermal part by 12% on average (about 13-fold in a rate at 280 °C), and by far more with bulky ligands, so it's shifted to match a like calculated state where there is one. Every site is taken to cover 0.2 nm², to match the calculated one, to ignore its neighbours and to trap each molecule that strikes it while it's empty. Desorption follows from that by detailed balance. “At once” marks a constant over kT/h, about 10¹³ s⁻¹, where this theory fails and no spread is given. A reaction's rate is how fast an unreacted site is converted for good, if that were its only reaction. A product can fall back until its by-product leaves, or until a further step uses it up, which is assumed to take a second. Only the time that a site spends unreacted is counted, so a rate can exceed that step's. A reaction with no barrier, whose product lies below the bound molecule, is taken straight from the gas, with no wait as that molecule, so its rate is an upper limit. A layer's group that leaves as a molecule counts as lost only once it's in the gas. An H atom that splits off an arriving molecule on a metal is assumed not to return. The rate includes the wait for a molecule, so it can't exceed the collisions, and methods that all reach that limit may still differ on the barrier. Tunnelling, other conformers and a weakly bound molecule's free gliding are left out, so the spread isn't the whole error. These are single steps on an ideal face, and not rates of growth.", "celsius": [250, 400, 550], "pressures_Pa": {"precursor": 10, "inhibitor": 100, "co-reactant": 100}}, "surfaces": {"TiN(100)": {"is": "bare TiN(100)", "work_function_eV": {"r²SCAN+rVV10": 2.79}}, "HfO₂": {"is": "amorphous HfO₂ with 6.7 OH per nm²", "note": "This is one patch of 1.2 nm² of one glass, whose sites differ from each other and from other patches'.", "slab's_band_edges_from_the_vacuum_eV": {"r²SCAN+rVV10": {"highest_filled": -5.69, "lowest_empty": -1.4}, "HSE06-D3(BJ)": {"highest_filled": -6.39, "lowest_empty": -1.07}}}}, "precursor_on_the_clean_surfaces": {"TiN(100)": {"cell": "1.16 nm², 104 atoms before the gas, 3×3 k-points and 540 eV", "whole_molecule": {"held_by": "2 bonds between its O and the face's Ti, 1 bond between its Mo and the face's N and 2 bonds between its Cl and the face's Ti", "shortest_distances_Å": {"its O to the face's Ti": 1.91, "its Mo to the face's N": 2.03, "its Cl to the face's Ti": 2.45}, "its_most_stretched_bond": "Mo–Cl, by 13%", "bader_charge_of_the_bound_molecule_e": -1.6, "binding_energy_eV": {"r²SCAN+rVV10": -4.87, "rev-vdW-DF2": -4.16, "optB88-vdW": -4.36, "spread": "0.71 eV (15%)"}, "vibrations": "calculated", "desorption": {"log10_prefactor_per_second_at_400_C": 18.5, "log10_rate_constant_per_second": {"r²SCAN+rVV10": [-27.1, -16.9, -10.5], "rev-vdW-DF2": [-20.3, -11.6, -6.1], "optB88-vdW": [-22.2, -13.1, -7.4], "spread": [6.8, 5.3, 4.4]}}}, "fastest_reaction_by_r²SCAN+rVV10_at_400_C": {"equation": "MoO₂Cl₂ → MoO₂Cl* + Cl*", "doubts": ["Some of these results are doubtful; see the notes after them."], "sort": "scission of its Mo–Cl bond", "lengths_at_its_top_Å": {"Mo–Cl, parting": 4.0}, "bader_charge_of_the_gas's_atoms_at_its_end_e": -1.69, "reaction_energy_eV": {"r²SCAN+rVV10": -4.26, "rev-vdW-DF2": -3.53, "optB88-vdW": -3.77, "spread": "0.73 eV (17%)"}, "vibrations": "calculated", "log10_prefactor_per_second_at_400_C": 12.6, "notes_on_the_results": {"doubts": ["By r²SCAN+rVV10 at 400 °C its product mostly falls back, so its rate rests on the assumed further step, and would be higher if that is quicker."]}}}, "HfO₂": {"cell": "1.19 nm², 105 atoms before the gas, 1×1 k-points and 540 eV", "doubts": ["Some of these results are doubtful; see the notes after them."], "whole_molecule": {"held_by": "2 bonds between its Mo and the face's O, 1 bond between its O and the face's Hf, 1 hydrogen bond between its Cl and the face's H and 1 hydrogen bond between its O and the face's H", "shortest_distances_Å": {"its Mo to the face's O": 2.07, "its O to the face's Hf": 2.21, "its Cl to the face's H": 2.14}, "its_most_stretched_bond": "Mo–Cl, by 9%", "bader_charge_of_the_bound_molecule_e": -0.22, "binding_energy_eV": {"r²SCAN+rVV10": -1.92, "rev-vdW-DF2": -1.5, "optB88-vdW": -1.7, "HSE06-D3(BJ)": -1.88, "ωB97M-V": -1.86, "spread": "0.42 eV (22%)"}, "vibrations": "calculated", "desorption": {"log10_prefactor_per_second_at_400_C": 18.1, "log10_rate_constant_per_second": {"r²SCAN+rVV10": [0.8, 4.7, 7.1], "rev-vdW-DF2": [4.8, 7.8, 9.7], "optB88-vdW": [3.0, 6.4, 8.5], "HSE06-D3(BJ)": [1.3, 5.0, 7.4], "ωB97M-V": [1.4, 5.1, 7.5], "spread": [4.0, 3.1, 2.6]}}}, "fastest_reaction_by_r²SCAN+rVV10_at_400_C": {"equation": "O–H* + MoO₂Cl₂ → O–MoO₂Cl* + HCl", "doubts": ["Some of these results are doubtful; see the notes after them."], "sort": "exchange of its Cl with the face's O–H", "lengths_at_its_top_Å": {"O–H, parting": 1.37, "H–Cl, forming": 1.44, "Mo–O, forming": 1.89}, "reaction_energy_with_the_by_product_in_the_gas_eV": {"r²SCAN+rVV10": -1.02, "rev-vdW-DF2": -0.77, "optB88-vdW": -0.89, "HSE06-D3(BJ)": -1.1, "ωB97M-V": -1.01, "spread": "0.33 eV (32%)"}, "the_same_with_the_product_settled_to_a_lower_form_which_the_rates_do_not_use_eV": {"r²SCAN+rVV10": -1.22, "rev-vdW-DF2": -0.93, "optB88-vdW": -1.05, "HSE06-D3(BJ)": -1.31, "ωB97M-V": -1.21, "spread": "0.38 eV (31%)"}, "desorption_barrier_of_the_by_product_eV": {"r²SCAN+rVV10": 0.36, "rev-vdW-DF2": 0.33, "optB88-vdW": 0.36, "HSE06-D3(BJ)": 0.38, "ωB97M-V": 0.28, "spread": "0.10 eV (28%)"}, "vibrations": "calculated", "log10_prefactor_per_second_at_400_C": 12.4, "notes_on_the_results": {"doubts": ["An approximate top stands in for its transition state, so its rate is rough.", "Its top is a saddle that a separate search of ours found, and wasn't converged again here."]}}, "other_reactions": [{"equation": "MoO₂Cl₂ → MoO₂Cl* + Cl*", "doubts": ["Some of these results are doubtful; see the notes after them."], "r²SCAN+rVV10": {"reaction_energy_eV": -1.87}, "notes_on_the_results": {"doubts": ["At 400 °C its product mostly falls back.", "One of its bonds parts where no saddle was located, so its saddle is that of another stage.", "Its saddle is very loose, or another motion's."]}}, {"equation": "O–H* + MoO₂Cl₂ → O–MoOCl₂(OH)*", "doubts": ["Some of these results are doubtful; see the notes after them."], "r²SCAN+rVV10": {"reaction_energy_eV": -1.96}, "notes_on_the_results": {"doubts": ["At 400 °C its product mostly falls back.", "Its reaction energy is that of a lower form of the product, to which no way was calculated."]}}], "notes_on_the_results": {"doubts": ["D3's coefficients for Mo switch near these structures, by a step of about 0.09 eV for each such atom, so HSE06-D3(BJ)'s values are less sure."]}}}, "inhibitor_on_the_clean_surfaces": {"TiN(100)": {"cell": "1.16 nm², 104 atoms before the gas, 3×3 k-points and 540 eV", "whole_molecule": {"held_by": "1 bond between its P and the face's N and 3 bonds between its O and the face's Ti", "shortest_distances_Å": {"its P to the face's N": 1.66, "its O to the face's Ti": 2.11}, "its_most_stretched_bond": "P–O, by 15%", "bader_charge_of_the_bound_molecule_e": -0.02, "binding_energy_eV": {"r²SCAN+rVV10": -1.8, "rev-vdW-DF2": -1.46, "optB88-vdW": -1.58, "spread": "0.34 eV (19%)"}, "vibrations": "calculated", "desorption": {"log10_prefactor_per_second_at_400_C": 20.7, "log10_rate_constant_per_second": {"r²SCAN+rVV10": [4.7, 8.3, 10.5], "rev-vdW-DF2": [7.9, 10.8, 12.5], "optB88-vdW": [6.7, 9.9, 11.8], "spread": [3.2, 2.5, 2.0]}}}, "fastest_reaction_by_r²SCAN+rVV10_at_400_C": {"equation": "BuPO₃H₂ → O₂P(OH)Bu* + H*, by O–H scission, with the H going to the face's N", "doubts": ["Some of these results are doubtful; see the notes after them."], "sort": "scission of its O–H bond at the face's N", "bader_charge_of_the_gas's_atoms_at_its_end_e": -0.43, "vibrations": "calculated", "notes_on_the_results": {"doubts": ["No barrier was found on the path to its product, so its rate is an upper limit."]}}, "notes_on_the_results": {"doubts": ["The bound molecule's P has become five-fold, by a covalent bond to the face's N. The binding includes that addition, and no barrier to it was searched for."]}}, "HfO₂": {"cell": "1.19 nm², 105 atoms before the gas, 1×1 k-points and 540 eV", "whole_molecule": {"held_by": "1 bond between its O and the face's Hf and 2 hydrogen bonds between its H and the face's O", "shortest_distances_Å": {"its O to the face's Hf": 2.17, "its H to the face's O": 1.44}, "its_most_stretched_bond": "O–H, by 10%", "bader_charge_of_the_bound_molecule_e": -0.06, "binding_energy_eV": {"r²SCAN+rVV10": -2.2, "rev-vdW-DF2": -1.91, "optB88-vdW": -2.15, "HSE06-D3(BJ)": -2.32, "ωB97M-V": -2.15, "spread": "0.41 eV (19%)"}, "vibrations": "calculated", "desorption": {"log10_prefactor_per_second_at_400_C": 20.7, "log10_rate_constant_per_second": {"r²SCAN+rVV10": [-0.3, 4.4, 7.3], "rev-vdW-DF2": [2.5, 6.5, 9.1], "optB88-vdW": [0.1, 4.7, 7.6], "HSE06-D3(BJ)": [-1.5, 3.4, 6.6], "ωB97M-V": [0.2, 4.8, 7.6], "spread": [4.0, 3.1, 2.5]}}}, "fastest_reaction_by_r²SCAN+rVV10_at_400_C": {"equation": "OH* + BuPO₃H₂ → O₂P(OH)Bu* + H₂O", "doubts": ["Some of these results are doubtful; see the notes after them."], "sort": "condensation of its O–H with the face's O–H group", "lengths_at_its_top_Å": {"O–H, parting": 1.61, "H–O, forming": 0.99, "Hf–O, forming": 2.83}, "vibrations": "calculated and estimated", "notes_on_the_results": {"doubts": ["Another proposed path, which might be lower, came to nothing in DFT.", "One of its bonds parts where no saddle was located, so its saddle is that of another stage."]}}, "other_reactions": [{"equation": "BuPO₃H₂ → PC₄H₁₀O₃* + H*", "notes_on_the_results": {"doubts": ["No barrier was found.", "At 400 °C its product mostly falls back."]}}, {"equation": "BuPO₃H₂ → O₂P(OH)Bu* + H*, by O–H scission", "doubts": ["Some of these results are doubtful; see the notes after them."], "notes_on_the_results": {"doubts": ["At 400 °C its product mostly falls back.", "Another proposed path, which might be lower, came to nothing in DFT."]}}]}}, "inhibitor_layers": {"TiN(100)": {"form": "a layer of PC₄H₁₀O₃ from BuPO₃H₂, held by O–Ti bonds (BuPO₃H₂ → PC₄H₁₀O₃* + ½ H₂)", "doubts": ["Some of these results are doubtful; see the notes after them."], "molecules_in_the_cell": 10, "molecules_per_nm2": 5.6, "height_Å": 8.7, "bonds_to_the_face": {"O–Ti": {"for_each_molecule": 2.0, "mean_Å": 2.04}}, "share_of_the_face_hidden_from_above": 1.0, "widest_opening_from_above_Å": 0.0, "widest_opening_with_one_missing_Å": 1.9, "energy_of_adding_the_first_eV": {"r²SCAN+rVV10": -3.25, "rev-vdW-DF2": -2.82, "optB88-vdW": -3.09, "spread": "0.43 eV (13%)"}, "loss_by_heat": {"equation": "2 PC₄H₁₀O₃* → PC₄H₁₀O₂* + PC₄H₉O₃* + HO*", "doubts": ["An acid's layer on a metal may also decompose by C–H scission, which wasn't searched, and so may go far sooner than this.", "Some of these results are doubtful; see the notes after them."], "reaction_energy_eV": {"r²SCAN+rVV10": 2.65, "rev-vdW-DF2": 2.56, "optB88-vdW": 2.51, "spread": "0.14 eV (5%)"}, "vibrations": "calculated and estimated", "notes_on_the_results": {"doubts": ["By r²SCAN+rVV10 at 400 °C its product mostly falls back, so its rate of crossing is an upper limit on its decomposing by this path.", "In 2 PC₄H₁₀O₃* → PC₄H₁₀O₂* + PC₄H₉O₃* + HO* nothing was followed to the gas. Its products lie where the path ended, which may be far above their lowest places. So the molecule may decompose nearly as fast as it crosses that top."]}}, "loss_by_H₂": {"equation": "C₄H₁₀O₃P* + H₂ → BuPO₃H₂ + H*", "doubts": ["Some of these results are doubtful; see the notes after them."], "reaction_energy_with_the_by_product_in_the_gas_eV": {"r²SCAN+rVV10": 4.03, "rev-vdW-DF2": 3.61, "optB88-vdW": 4.04, "spread": "0.43 eV (11%)"}, "vibrations": "calculated", "notes_on_the_results": {"doubts": ["A stretch of its way has no located saddle, and a higher one may lie there.", "This is of H₂'s binding. No bound state of the whole molecule was found."]}}, "notes_on_the_results": {"doubts": ["The program warned of the cell with 6 molecules (density in vacuum).", "The program warned of the cell with 7 molecules (density in vacuum).", "The program warned of the cell with 8 molecules (density in vacuum).", "The program warned of the cell with 9 molecules (density in vacuum).", "The program warned of the cell with 10 molecules (density in vacuum).", "The program warned of the cell with 11 molecules (density in vacuum).", "The program warned of the layer with a hole (density in vacuum)."]}}, "HfO₂": {"form": "a layer of PC₄H₁₀O₃ from BuPO₃H₂, held by O–Hf bonds, in place of some of the face's OH (BuPO₃H₂ + OH* → PC₄H₁₀O₃* + H₂O)", "doubts": ["Some of these results are doubtful; see the notes after them."], "molecules_in_the_cell": 4, "molecules_per_nm2": 3.3, "height_Å": 5.4, "bonds_to_the_face": {"O–Hf": {"for_each_molecule": 2.0, "mean_Å": 2.19}}, "hydrogen_bonds": {"the face's O–H to its O": {"for_each_molecule": 0.5, "mean_Å": 2.08}, "its O–H to the face's O": {"for_each_molecule": 0.5, "mean_Å": 1.73}}, "share_of_the_face_hidden_from_above": 0.93, "widest_opening_from_above_Å": 1.6, "widest_opening_with_one_missing_Å": 3.3, "face's_protons_left_in_the_cell": {"O–H": 4}, "energy_of_adding_the_first_eV": {"r²SCAN+rVV10": -2.15, "rev-vdW-DF2": -1.81, "optB88-vdW": -2.03, "HSE06-D3(BJ)": -2.25, "ωB97M-V": -2.28, "spread": "0.47 eV (22%)"}, "loss_by_heat": {"equation": "C₄H₁₀O₃P* + H* → BuPO₃H₂", "doubts": ["Some of these results are doubtful; see the notes after them."], "note": "In r²SCAN+rVV10 its top is crossed far faster than this, and the rate is set by the escape of what leaves.", "reaction_energy_with_the_by_product_in_the_gas_eV": {"r²SCAN+rVV10": 4.0, "rev-vdW-DF2": 3.52, "optB88-vdW": 3.91, "HSE06-D3(BJ)": 4.0, "ωB97M-V": 4.18, "spread": "0.66 eV (16%)"}, "vibrations": "calculated and estimated", "notes_on_the_results": {"doubts": ["Its top has no imaginary vibration among the atoms that were moved, so it's very flat, or needs more of the face to move.", "The layer is crowded, in that its weakest molecule gains up to 0.8 eV less than a lone one in r²SCAN+rVV10. Any one molecule's loss can relieve that, so a fast loss may only thin the layer."]}}, "loss_by_H₂": {"equation": "C₄H₁₀O₃P* + H₂ → BuPO₃H₂ + H*", "doubts": ["Some of these results are doubtful; see the notes after them."], "reaction_energy_with_the_by_product_in_the_gas_eV": {"r²SCAN+rVV10": 3.77, "rev-vdW-DF2": 3.45, "optB88-vdW": 3.79, "HSE06-D3(BJ)": 3.72, "ωB97M-V": 3.8, "spread": "0.35 eV (9%)"}, "vibrations": "calculated", "notes_on_the_results": {"doubts": ["The layer is crowded, in that its weakest molecule gains up to 0.8 eV less than a lone one in r²SCAN+rVV10. Any one molecule's loss can relieve that, so a fast loss may only thin the layer."]}}, "notes_on_the_results": {"doubts": ["A proton moved as the first molecule relaxed, so that its energy is that of PC₄H₉O₃, and not quite its equation's.", "Its first molecule's energy is -2.15 eV in r²SCAN+rVV10, where the separate calculation of its reactions on the clean face gave -1.65, at another site or in another pose or cell."]}}}, "precursor_on_a_full_layer": {"TiN(100)": {"whole_molecule": {"held_by": "no bond or hydrogen bond, going by distances", "shortest_distances_Å": {"its Mo to an inhibitor's H": 2.94}, "height_of_its_Mo_above_the_undisturbed_layer's_highest_heavy_atom_Å": 3.0, "bader_charge_of_the_bound_molecule_e": -0.31, "binding_energy_eV": {"r²SCAN+rVV10": -0.52, "rev-vdW-DF2": -0.43, "optB88-vdW": -0.57, "spread": "0.14 eV (27%)"}, "vibrations": "estimated", "desorption": {"log10_rate_constant_per_second": {"r²SCAN+rVV10": [12.8, "at once", "at once"], "rev-vdW-DF2": ["at once", "at once", "at once"], "optB88-vdW": [12.3, "at once", "at once"]}}}, "fastest_reaction_by_r²SCAN+rVV10_at_400_C": {"equation": "[C₄H₉O₃P]H* + MoO₂Cl₂ → [C₄H₉O₃P]MoOCl₂(OH)*, where the inhibitor's group is in square brackets", "doubts": ["Its way in between the inhibitors wasn't followed all the way from the gas, and may have a higher point.", "Some of these results are doubtful; see the notes after them."], "sort": "an attack at the inhibitor's own O–H", "lengths_at_its_top_Å": {"O–H, parting": 1.74, "H–O, forming": 0.98, "Mo–O, forming": 2.86}, "reaction_energy_eV": {"r²SCAN+rVV10": 1.73, "rev-vdW-DF2": 2.45, "optB88-vdW": 2.16, "spread": "0.72 eV (42%)"}, "vibrations": "estimated", "log10_prefactor_per_second_at_400_C": 10.5, "notes_on_the_results": {"doubts": ["By r²SCAN+rVV10 at 400 °C its product mostly falls back, so its rate rests on the assumed further step, and would be higher if that is quicker."]}}}, "HfO₂": {"cell": "1.19 nm², with 169 atoms in the slab and its layer, 1×1 k-points and a cutoff of 540 eV", "doubts": ["Some of these results are doubtful; see the notes after them."], "not_searched": ["The clean face's reaction O–H* + MoO₂Cl₂ → O–MoOCl₂(OH)* wasn't searched here."], "whole_molecule": {"held_by": "bonding of its Mo to an inhibitor's O and hydrogen bonding of its O to an inhibitor's H", "shortest_distances_Å": {"its O to an inhibitor's H": 2.0, "its Mo to an inhibitor's O": 2.16}, "height_of_its_Mo_above_the_undisturbed_layer's_highest_heavy_atom_Å": -1.2, "bader_charge_of_the_bound_molecule_e": -0.13, "binding_energy_eV": {"r²SCAN+rVV10": -0.76, "rev-vdW-DF2": -0.51, "optB88-vdW": -0.77, "HSE06-D3(BJ)": -0.82, "ωB97M-V": -0.84, "spread": "0.33 eV (43%)"}, "vibrations": "estimated", "desorption": {"log10_prefactor_per_second_at_400_C": 17.8, "log10_rate_constant_per_second": {"r²SCAN+rVV10": [11.2, "at once"], "rev-vdW-DF2": ["at once", "at once", "at once"], "optB88-vdW": [11.1, 12.6, "at once"], "HSE06-D3(BJ)": [10.7, 12.3, "at once"], "ωB97M-V": [10.5, 12.1, 13.2]}}}, "fastest_reaction_by_r²SCAN+rVV10_at_400_C": {"equation": "[C₄H₉O₃P]H* + MoO₂Cl₂ → [C₄H₉O₃P]MoO₂Cl* + HCl, where the inhibitor's group is in square brackets", "doubts": ["Some of these results are doubtful; see the notes after them."], "sort": "an attack at the inhibitor's own O–H", "lengths_at_its_top_Å": {"O–H, parting": 1.25, "H–Cl, forming": 1.52, "Mo–O, forming": 2.15}, "reaction_energy_with_the_by_product_in_the_gas_eV": {"r²SCAN+rVV10": -0.01, "rev-vdW-DF2": 0.14, "optB88-vdW": -0.05, "HSE06-D3(BJ)": -0.13, "ωB97M-V": -0.23, "spread": "0.37 eV"}, "desorption_barrier_of_the_by_product_eV": {"r²SCAN+rVV10": 0.31, "rev-vdW-DF2": 0.29, "optB88-vdW": 0.34, "HSE06-D3(BJ)": 0.31, "ωB97M-V": 0.26, "spread": "0.08 eV (26%)"}, "vibrations": "calculated and estimated", "log10_prefactor_per_second_at_400_C": 13.3, "notes_on_the_results": {"doubts": ["Its saddle wasn't followed down to the reactants and the products."]}}, "other_reactions": [{"equation": "O–H* + MoO₂Cl₂ → O–MoO₂Cl* + HCl"}, {"equation": "MoO₂Cl₂ → MoO₂Cl* + Cl*", "doubts": ["Some of these results are doubtful; see the notes after them."], "notes_on_the_results": {"doubts": ["At 400 °C its product mostly falls back.", "Its saddle wasn't followed down to the reactants and the products.", "Other bonds changed too, or an inhibitor was pushed up, and the energies include that."]}}], "notes_on_the_results": {"doubts": ["A proton of the surface has already moved in the bound state, from which no path was searched, so a barrier from it is an upper limit, and a rate that waits on it a lower one.", "The search met a form of the layer that lies 0.42 eV below the one that it was given, and its energies count from that.", "Other bonds changed too, or an inhibitor was pushed up, and the energies include that.", "D3's coefficients for Mo switch near these structures, by a step of about 0.13 eV for each such atom, so HSE06-D3(BJ)'s values are less sure."]}}}, "precursor_on_a_layer_with_one_molecule_missing": {"TiN(100)": {"doubts": ["Some of these results are doubtful; see the notes after them."], "whole_molecule": {"held_by": "the charge that it has traded with the surface, with no bond or hydrogen bond, going by distances", "shortest_distances_Å": {"its Cl to an inhibitor's H": 2.76}, "height_of_its_Mo_above_the_undisturbed_layer's_highest_heavy_atom_Å": -0.1, "bader_charge_of_the_bound_molecule_e": -0.43, "binding_energy_eV": {"r²SCAN+rVV10": -0.8, "rev-vdW-DF2": -0.58, "optB88-vdW": -0.87, "spread": "0.29 eV (36%)"}, "vibrations": "estimated", "desorption": {"log10_prefactor_per_second_at_400_C": 16.4, "log10_rate_constant_per_second": {"r²SCAN+rVV10": [10.1, 11.6, 12.4], "rev-vdW-DF2": [12.2, "at once", "at once"], "optB88-vdW": [9.4, 11.0, 12.0], "spread": [2.8, null, null]}}}, "other_reactions": [{"equation": "MoO₂Cl₂ → MoO₂Cl* + Cl*", "r²SCAN+rVV10": {"reaction_energy_eV": -0.33}, "notes_on_the_results": {"doubts": ["At 400 °C its product mostly falls back."]}}], "notes_on_the_results": {"doubts": ["The bound precursor is partly or wholly an ion, with no bond to the face or the layer. Such ions repel, so this binding holds only for about one to a cell, and doesn't show that they would fill the sites. No hybrid checked that transfer of charge, which semilocal functionals tend to overstate."]}}, "HfO₂": {"cell": "1.19 nm², with 153 atoms in the slab and its layer, 1×1 k-points and a cutoff of 540 eV", "doubts": ["Some of these results are doubtful; see the notes after them."], "not_searched": ["The clean face's reaction O–H* + MoO₂Cl₂ → O–MoOCl₂(OH)* wasn't searched here."], "whole_molecule": {"held_by": "bonding of its Mo to an inhibitor's O, bonding of its Mo to the face's O and hydrogen bonding of its Cl to an inhibitor's H", "shortest_distances_Å": {"its Cl to an inhibitor's H": 2.14, "its Mo to the face's O": 2.49, "its Mo to an inhibitor's O": 2.18}, "height_of_its_Mo_above_the_undisturbed_layer's_highest_heavy_atom_Å": -2.3, "bader_charge_of_the_bound_molecule_e": -0.11, "binding_energy_eV": {"r²SCAN+rVV10": -1.1, "rev-vdW-DF2": -0.83, "optB88-vdW": -1.07, "HSE06-D3(BJ)": -1.26, "spread": "0.43 eV (39%)"}, "vibrations": "estimated", "desorption": {"log10_prefactor_per_second_at_400_C": 18.1, "log10_rate_constant_per_second": {"r²SCAN+rVV10": [8.1, 10.4, 11.8], "rev-vdW-DF2": [10.8, 12.4, "at once"], "optB88-vdW": [8.4, 10.6, 12.0], "HSE06-D3(BJ)": [6.6, 9.2, 10.8], "spread": [4.2, 3.2, null]}}}, "fastest_reaction_by_r²SCAN+rVV10_at_400_C": {"equation": "O–H* + MoO₂Cl₂ → O–MoO₂Cl* + HCl", "sort": "exchange of its Cl with the face's O–H", "lengths_at_its_top_Å": {"O–H, parting": 1.49, "H–Cl, forming": 1.4, "Mo–O, forming": 2.02}, "reaction_energy_with_the_by_product_in_the_gas_eV": {"r²SCAN+rVV10": -0.47, "rev-vdW-DF2": -0.29, "optB88-vdW": -0.45, "HSE06-D3(BJ)": -0.63, "spread": "0.34 eV (72%)"}, "desorption_barrier_of_the_by_product_eV": "The products lie under 0.1 eV higher apart than where the path ended, which may be a strained state.", "vibrations": "calculated and from the clean face and estimated", "log10_prefactor_per_second_at_400_C": 13.2}, "other_reactions": [{"equation": "MoO₂Cl₂ → MoO₂Cl* + Cl*", "r²SCAN+rVV10": {"reaction_energy_eV": -1.14}, "notes_on_the_results": {"doubts": ["At 400 °C its product mostly falls back."]}}, {"equation": "[C₄H₉O₃P]H* + MoO₂Cl₂ → [C₄H₉O₃P]MoOCl₂(OH)*, where the inhibitor's group is in square brackets", "r²SCAN+rVV10": {"reaction_energy_eV": -0.92}, "notes_on_the_results": {"doubts": ["At 400 °C its product mostly falls back."]}}], "notes_on_the_results": {"doubts": ["D3's coefficients for Mo switch near these structures, by a step of about 0.11 eV for each such atom, so HSE06-D3(BJ)'s values are less sure."]}}}, "comparison": {"about": "These are calculated steps on ideal slabs, and no forecast of whether or where a film grows, even where the methods agree. A rule that we built on such steps called 22 of 50 published cases of selective deposition rightly (44%), where always saying “no selectivity” gets 25. What follows comes from the same states as the rates above. The precursor's uptake is how often an empty site gains it for at least a second. Where the bound molecule stays that long, every collision is assumed to count, less any that a calculated saddle before that state turns back. Otherwise it's the collisions times the chance of its likeliest reaction that leaves its central atom there. It has a range where a product can fall back or carry that atom off, or where the whole molecule, if it ignored its neighbours, would fill most sites but leaves within a second, as the further step that uses that state up takes a second or no time. Where r²SCAN+rVV10 has a by-product leave within that second, its calculated exit is the further step, and gives no range. By our own criterion the inhibitor stays where a lone molecule takes the layer's form within 100 s at 100 Pa, and then can't return to the gas within a second. A form that loses an H to a metal, or an acidic one to a bare metallic nitride's N or a metal's adsorbed O (whose hop to the metal is assumed), stays instead unless it's over 0.2 eV uphill in free energy, with that H adsorbed or gone as H₂ at 0.1 Pa, and always where we lack the H's energy. The layer is then taken to be complete, unless heat removes one of its molecules, or takes one over the top of a scission on a metal (other than a β hydrogen's), within a second, which may only thin it, and the precursor then has no rate. Nor has it where a form that wouldn't last crosses such a top, or loses one of two fragments other than H, sooner than it returns to the gas. Otherwise, where no form stays the surface is taken to be clean, though a few molecules may still break there, and where only another form does, whose layer wasn't calculated, the precursor has no rate. A layer is full by our own cut-off on what a further molecule gains, and a missing molecule's site is as it was before the inhibitor came. Further bonds, cross-links and reactions of a molecule's leftover ligands are left out, and only a few sorts of loss were searched. A form that has given off a by-product is assumed not to return, though on a hydroxylated oxide it might, by taking a neighbouring OH's proton.", "the_inhibitor's_fate": {"TiN(100)": {"note": "These leave out a possible way of decomposing, which wasn't searched.", "r²SCAN+rVV10": ["stays", "stays", "stays"], "rev-vdW-DF2": ["stays", "stays", "stays"], "optB88-vdW": ["stays", "stays", "stays"]}, "HfO₂": {"r²SCAN+rVV10": ["stays", "stays", "stays"], "rev-vdW-DF2": ["stays", "stays", "stays"], "optB88-vdW": ["stays", "stays", "stays"], "HSE06-D3(BJ)": ["stays", "stays", "stays"], "ωB97M-V": ["stays", "stays", "stays"]}}, "log10_of_the_precursor's_uptake_on_TiN(100)_over_that_on_HfO₂": {"without the inhibitor": {"r²SCAN+rVV10": [0.0, 0.0, 0.0], "rev-vdW-DF2": [0.0, 0.0, 0.1], "optB88-vdW": [0.0, 0.0, 0.0], "spread": [0.0, 0.0, 0.1]}}, "at_400_C": {"the inhibitor": "By r²SCAN+rVV10, on TiN(100) the inhibitor stays, and on HfO₂ it stays. On TiN(100) the layer's form lasts only if the H that it loses is carried off. On TiN(100) the layer may decompose far sooner than calculated, by a scission that wasn't searched. On HfO₂ one more molecule would still lower the free energy, by up to 0.7 eV, so a real layer may be denser, and may block better.", "without the inhibitor": "By r²SCAN+rVV10, on TiN(100) the precursor binds by 4.9 eV and stays, and is assumed to be taken up at every collision, which is an upper limit, as any barrier on its way in is left out. On HfO₂ the precursor is taken up by reacting (O–H* + MoO₂Cl₂ → O–MoO₂Cl* + HCl), at very roughly 10^4 s⁻¹. On HfO₂ the top is approximate, so the rate is rough. Its calculated uptake is within tenfold on the two by all 3 methods. It's over 1 s⁻¹ on both by all 3 methods."}}}